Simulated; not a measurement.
{"formula": "C14H16CuN8O10", "space_group": "P-1", "property": "magnetic ordering temperature, exchange couplings and magnons", "method": {"name": "r²SCAN+rVV10 fit to collinear orders' energies, with a classical Monte Carlo", "program": "The DFT code and UppASD 6.0.2", "known_error": "Our tests had too few crystals with such spins to give its error."}, "notes": ["These values belong to the calculated collinear order, which may well not be the real one, and another order would have others.", "The couplings are from the energies of collinear orders, with the relaxed crystal held. 14 runs were made, in cells of up to 98 atoms. The k-meshes have 12 points.", "The Curie–Weiss temperature is much rougher than an ordering temperature, and can have the wrong sign where couplings compete.", "With the same couplings, quantum spins S would have mean-field and Curie–Weiss temperatures (S + 1)/S times as large as these classical ones.", "The remaining notes are on the crystal's structure and ground state.", "r²SCAN binds monovalent Cu in oxides too weakly against divalent Cu and the metal, by about 0.1 eV for each Cu atom in our test against measurement. So it makes Cu₂O unstable against CuO and Cu, though the real one is stable.", "Without a U, the gap in r²SCAN+rVV10 of a compound with moments on an open d shell can be several times too narrow.", "r²SCAN+rVV10 can choose the wrong magnetic order, or give one to a crystal that really has none."], "caution": "Some of these results are doubtful; see the notes after them.", "structure": {"cell": {"a": 6.864, "b": 7.335, "c": 9.742, "alpha": 71.12, "beta": 89.82, "gamma": 76.86}, "sites": [["Cu", "1a", 0, 0, 0], ["C", "2i", 0.2864, 0.669, 0.2136], ["C", "2i", 0.2794, 0.534, 0.7462], ["C", "2i", 0.3035, 0.0895, 0.6403], ["C", "2i", 0.3031, 0.6123, 0.4785], ["C", "2i", 0.3808, 0.9164, 0.8681], ["C", "2i", 0.3966, 0.5239, 0.619], ["C", "2i", 0.4044, 0.588, 0.3594], ["O", "2i", 0.035, 0.2896, 0.047], ["O", "2i", 0.1171, 0.6799, 0.7155], ["O", "2i", 0.2277, 0.8557, 0.1582], ["O", "2i", 0.2467, 0.5453, 0.1613], ["O", "2i", 0.3308, 0.4129, 0.8684], ["N", "2i", 0.1443, 0.1314, 0.7088], ["N", "2i", 0.194, 0.0203, 0.8525], ["N", "2i", 0.354, 0.1157, 0.3018], ["N", "2i", 0.4539, 0.9562, 0.7354], ["H", "2i", 0.0788, 0.639, 0.0299], ["H", "2i", 0.0498, 0.6811, 0.8082], ["H", "2i", 0.1498, 0.3362, 0.0013], ["H", "2i", 0.1483, 0.6963, 0.4612], ["H", "2i", 0.2607, 0.0501, 0.2629], ["H", "2i", 0.3177, 0.1435, 0.5243], ["H", "2i", 0.3146, 0.2663, 0.2503], ["H", "2i", 0.4636, 0.8141, 0.9677]], "relaxed_in": "r²SCAN+rVV10", "starting_structure": "a measured one from the Crystallography Open Database"}, "values": {"curie_temperature_K": null}, "ground_state": {"method": "r²SCAN+rVV10", "program": "dft", "energy_above_hull_meV_per_atom": 224, "magnetic_order": "ferromagnetic", "kind_of_order_is_decided_in_this_method": false}, "notes_on_the_results": {"notes": ["The fit is too poor for any of the figures below to be given as a value. Such a misfit comes from couplings of more than two spins, from orbitals that are filled differently in different orders, or from longer couplings than could be fitted.", "They are fitted to E = −Σ J e·e over pairs of unit vectors, so a positive J favours parallel spins. There are 4 couplings, out to 9.7 Å, which take in those of longer bonds. Of the couplings, 3 are too small to tell from none, and taken as none. The fit misses the energies by 0.23 meV per spin, where those energies span 0.76 meV per spin. The spins are Cu 1.0 μB, by the orders' net moments.", "The chief couplings in meV, each with the first atom's number of such neighbours: Cu–Cu −0.15 (2 at 6.86 Å).", "All of one atom's couplings add up to: Cu −0.31 meV.", "Cooled in UppASD, the model ends in a spiral or canted state, 0.31 meV per spin below this order. In that state the Cu–Cu pairs at 6.86 Å that are parallel in this order have a mean cosine of −1.00. The gain is under twice what the fit misses its own energies by, so it doesn't show which state is really lower.", "In a classical Monte Carlo (UppASD) it is disordered even at a twenty-fifth of the 1.2 K of mean field, so no ordering temperature or magnons are given. Its couplings of over a twentieth of the strongest join the spins only into chains. The Curie–Weiss temperature is −1.2 K.", "The remaining notes are on the crystal's structure and ground state.", "Its volume ends 5% smaller than in the measured structure from which it began. The calculation leaves out thermal and zero-point expansion.", "The magnetic order is undecided, since the lowest states are too close to rank with confidence.", "The gap depends on the order: in r²SCAN+rVV10 and on the same k-points, another state, with opposed spins and no net moment, has a gap that is 0.15 eV wider."]}, "run_times": {"this_property": ["r²SCAN+rVV10 single point, 14 runs (98 atoms, 12 k-points, spin-polarised): 20 to 28 s each on 16 vCPUs (AMD EPYC), summing to 5.4 min.", "UppASD, classical Heisenberg Monte Carlo temperature scan with the model's ground state (1 spin and 1 coupling per cell, supercells of some thousands of spins): 13 s on 16 vCPUs (AMD EPYC).", "Together these used 90 vCPU-minutes."]}}